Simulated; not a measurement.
{"film": "amorphous InGaZnO₄", "defect": "an oxygen vacancy", "method": "Plane-wave PAW DFT in VASP 6.6.1, with the potentials In_d, Ga_d_GW, Zn, O and H, at 450 eV, in a periodic amorphous cell of about 72 metal atoms, made self-consistent at the one k-point (¼, ¼, ¼). Each run begins with a rough one in PBEsol, which in a charged cell gives a BRMIX warning, as it starts from neutral atoms. Every run is a single point at a structure that r²SCAN relaxed in our DFT code, in a cell that a learned potential had quenched. A defect's structure is a minimum from a search about one site. It needn't be the lowest there, nor its charge the stable one. The cell has one defect for about 100 O, and a uniform background cancels any charge. Its O are matched to the perfect film's by the least movement, which also names any vacant site, and a distance from the defect is from the nearest of that site and its H. r²SCAN and LAK are meta-GGAs, and HSE06 is a screened hybrid. A shift is a core electron's binding energy, as XPS sees it, less its element's mean in the perfect cell. An initial-state shift has no hole, and is that of the depth of r²SCAN's 1s level, for the metals too. A shift with the hole comes from the cost in total energy of taking an electron from one atom's O 1s, In 3d, Ga 2p or Zn 2p shell and out of the cell, while the valence electrons relax, without spin, and the atoms and the other core electrons are held. That cost less the 1s level's depth is set against its mean over eight O, or two atoms of that metal, drawn at random from the perfect cell, and the difference is added to the initial-state shift. A defect's cell is aligned with the perfect one on the levels of the half of the atoms that lie furthest from the defect. The atoms described are any hydroxyl's O, the nearest metal to any H on metal and, where electrons are trapped, the nearby metal or pair of metals whose spheres gain most s electrons in r²SCAN. Beside an H, those must also match the metals that hold the electrons in our DFT code. If that leaves no O or no metal, the most changed one is added, which is that within 4 Å whose 1s level the defect moves most, up or down. In, Ga and Zn count as bonded to O within 2.65, 2.35 and 2.5 Å, and to H within 2.45, 2.2 and 2.25, and H to O within 1.3.", "film's_making": "The film is modelled by 8 cubic, periodic and stoichiometric cells of 168 atoms, with no surface and no hydrogen of their own. A learned potential cooled each from a melt, at 10 K/ps from 1,900 to 700 K, at no pressure. r²SCAN relaxed the cells to zero pressure, though a cube keeps a shear stress of about 1 GPa, and aged them: it put a vacancy (neutral, and +2) or a proton at each O, or a hydride beside each metal atom, relaxed, undid that and relaxed again, and kept any form that was over 0.04 eV lower with no O–O or metal–metal bond. A wider search can still find lower ones. A sputtered or ALD film isn't made so, and its structure may differ.", "known_errors": "An initial-state shift can have the wrong sign beside a defect: in our first 450 or so defects, r²SCAN's hole added 0.4 to 1.0 eV at a hydroxyl, and took 0.3 to 1.0 eV from a metal with trapped electrons, 0.2 ± 0.1 from a hydride's metal and 0.1 ± 0.2 from an O beside a vacancy. Beside a charged defect that was alone, with no free carriers, the shifts would be roughly 0.2 eV higher for each positive charge and lower for each negative one, which can be 100% of them, and that isn't added. The few drawn atoms leave the zero of the shifts with a hole unsure by about 0.04 eV, or 8% of a shift of 0.5 eV. In five defects' cells, a cutoff of 600 eV or four k-points moved r²SCAN's shifts by at most 0.01 eV, or 2% of their mean size. Between gases, such shifts were within about 5% of those of PySCF with all electrons, though each metal had only two or three gases. No larger cell was tried, and no second code has repeated a film.", "lab_check": "Against hydroxyls' measured O 1s shifts in eight crystalline hydroxides and oxyhydroxides, r²SCAN's were 14% (0.16 eV) off on average, mostly too small, which passes our bar of 25%. LAK's and HSE06's were 12% off. In amorphous InGaZnO₄, ZnGa₂O₄ and ZnAl₂O₄, seven separations of O 1s from a metal's line, less the same in that metal's own oxide, were 92% (0.23 eV) off in r²SCAN, which misses that bar, though the sources themselves scatter by 0.1 to 0.3 eV. The shifts of metal–metal bonds in GaSe and InSe had the right sign and were 33% too small, but are too few for a test. No shift at a vacancy or a hydride was checked.", "series": "XPS shifts: oxygen vacancies in amorphous InGaZnO₄", "cell": {"name": "cell 1, site 97", "atoms_with_no_defect": "In24 Ga24 Zn24 O96", "side_Å": 12.93, "film's_density_g/cm³": 5.84}, "charge": "0", "metals_about_the_vacant_site_in_the_perfect_film": "InGa2Zn", "atoms_within_4_Å_of_the_defect_or_described_below,_by_their_numbers_in_this_cell,_xyz_in_Å": "the vacant site: 0.00 0.00 0.00; In 6: -1.06 -0.25 -1.20; Zn 66: -0.86 1.62 0.68; Ga 32: 0.37 -1.69 1.44; O 103: -0.75 -2.27 -0.07; Ga 30: 2.20 -0.57 -1.14; O 104: 0.76 -1.35 -2.06; O 74: 2.64 0.67 0.20; O 128: 1.83 -2.06 0.29; Ga 45: 1.86 1.00 1.86; O 134: 1.02 -0.43 2.63; O 152: -2.08 0.74 1.94; O 90: 0.89 2.49 1.41; O 141: -3.22 -0.36 -0.77; O 142: -1.38 0.81 -3.01; Zn 57: 0.79 -3.27 -0.95; O 148: -1.88 2.98 -0.25; O 80: 2.57 0.72 -2.51; Ga 28: -3.52 -0.10 1.10; O 149: 1.00 3.31 -1.36; O 146: -0.65 -2.67 2.57", "about_this_form": ["In r²SCAN this form's highest filled level lies 0.3 to 0.7 eV under the conduction edge. ", "The perfect film here is a lower form of the cell, to which the search for this defect led, though the drawn atoms are the first form's."], "atoms": [{"line": "O 1s of atom 103", "is": "the most changed O within 4 Å", "neighbours_(and_how_many_O_each_metal_has)": "Ga at 1.97 Å (4 O), Zn at 2.03 Å (5 O), In at 2.09 Å (5 O), In at 2.33 Å (4 O)", "from_the_defect_Å": 2.39, "in_the_perfect_film": "Zn at 1.96 Å (5 O), In at 2.04 Å (5 O), In at 2.13 Å (6 O)", "moved_from_there_Å": 0.74, "initial-state_shift_in_r²SCAN_eV": 0.1, "of_which_the_change_from_the_perfect_film_eV": 0.74, "shift_with_the_hole_eV": {"r²SCAN": -0.15, "LAK": -0.18, "HSE06": -0.19}}, {"line": "In 3d of atom 6", "is": "a metal with a share of the trapped electrons", "neighbours": "O at 2.13, 2.20, 2.29 and 2.33 Å; nearest metal Zn at 2.66 Å", "from_the_defect_Å": 1.62, "in_the_perfect_film": "O at 2.10, 2.13, 2.13, 2.23, 2.25 and 2.36 Å; nearest metal Ga at 3.24 Å", "moved_from_there_Å": 0.75, "s_electrons_gained_in_r²SCAN": 0.17, "initial-state_shift_in_r²SCAN_eV": 0.05, "of_which_the_change_from_the_perfect_film_eV": 0.3, "shift_with_the_hole_eV": {"r²SCAN": -0.59, "LAK": -0.61, "HSE06": -0.71}}, {"line": "Zn 2p of atom 66", "is": "a metal with a share of the trapped electrons", "neighbours": "O at 1.94, 1.96 and 2.09 Å; nearest metal In at 2.66 Å", "from_the_defect_Å": 1.96, "in_the_perfect_film": "O at 1.91, 1.95, 2.00 and 2.08 Å; nearest metal Ga at 3.07 Å", "moved_from_there_Å": 0.07, "s_electrons_gained_in_r²SCAN": 0.06, "initial-state_shift_in_r²SCAN_eV": 0.56, "of_which_the_change_from_the_perfect_film_eV": 0.59, "shift_with_the_hole_eV": {"r²SCAN": -0.23, "LAK": -0.32, "HSE06": -0.33}}], "other_atoms_within_4_Å": {"columns": "the atom (and its neighbours), its distance from the defect in Å, its initial-state shift in r²SCAN, and the change in that from the perfect film, in eV", "rows": ["Ga 32 (4 O) 2.25 0.41 0.27", "Ga 30 (5 O, was 6 O) 2.54 0.26 0.08", "O 104 (In2GaZn) 2.58 0.15 0.35", "O 74 (Ga3) 2.73 0.34 0.41", "O 128 (Ga3Zn) 2.77 0.26 0.09", "Ga 45 (4 O) 2.82 0.12 0.17", "O 134 (InGa2) 2.85 0.50 0.27", "O 152 (InGaZn) 2.93 -0.22 0.06", "O 90 (InGaZn2) 3.00 0.71 0.12", "O 141 (In3Ga) 3.33 -0.15 0.02", "O 142 (InGaZn) 3.41 -0.27 -0.15", "Zn 57 (5 O) 3.49 0.30 0.41", "O 148 (InGaZn) 3.53 -0.26 -0.06", "O 80 (InGa2) 3.66 0.17 0.00", "Ga 28 (5 O) 3.69 0.09 0.03", "O 149 (InGa2) 3.72 0.51 0.00", "O 146 (InGaZn) 3.77 -0.29 -0.12"]}, "initial-state_shifts_in_r²SCAN_of_the_cell's_95_O": {"mean_change_from_the_perfect_film_of_the_13_within_4_Å_eV": 0.13, "greatest_eV": {"here": 0.96, "at_the_same_sites_in_the_perfect_film": 0.89}, "number_over_+0.8_eV": {"here": 1, "at_the_same_sites_in_the_perfect_film": 1}}, "mean_seconds_for_one_hole_on_16_vCPUs,_with_the_last_two_starting_from_r²SCAN's_orbitals": {"the start in PBEsol": 317, "r²SCAN": 443, "LAK": 564, "HSE06": 2934}, "run_times": ["r²SCAN ground state, with core levels and field gradients, in VASP, 2 runs (167 to 168 atoms): 572 to 916 s each on 16 vCPUs (Intel Xeon).", "single points with a core hole in r²SCAN, then LAK, then HSE06, in VASP, 3 runs (167 atoms): 3,840 to 4,922 s each on 16 vCPUs (AMD EPYC, Intel Xeon).", "LAK ground state, with core levels and field gradients, in VASP (167 atoms): 848 s on 16 vCPUs (AMD EPYC).", "HSE06 ground state, with core levels and field gradients, in VASP (167 atoms): 3,332 s on 16 vCPUs (Intel Xeon)."]}